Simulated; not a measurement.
{"formula": "ScTi3", "space_group": "P6_3/mmc", "property": "optical response and colour of a metal", "method": {"name": "r²SCAN", "program": "dft", "known_error": "In our tests on 21 metals, its reflectance near 633 nm missed the measured one by 4 percentage points in the median, but by 19 to 28 in copper, TiN and AuAl₂, and in an earlier test by 38 in VN."}, "notes": ["The spectrum is that of independent particles, without local fields or spin–orbit coupling. The free electrons' damping isn't calculated, but taken as 0.1 eV. The transitions between bands are smeared by 0.1 eV, and their lifetimes, which would smooth peaks and dips, are left out.", "A reflectance is a flat surface's at normal incidence, and the colour is that of its mirror reflection in daylight. They and ε are means over polarisations. The film is free-standing and has that mean ε, and the sunlight is AM1.5G. The sphere is far smaller than the wavelength, and a value for a range is a mean over photon energy.", "These are the figures of the magnetic order that is given, and can change much with that order. The plasma energy and colour can be far off if the moments are false.", "The lowest plasmon is taken as the first energy at which ε₁ rises through zero with an ε₂ under 2, or under 5 if that zero is sharp. The strongest peak of energy loss can lie far higher."], "caution": "The crystal's structure or ground state is in some doubt; see the notes after the results.", "structure": {"cell": {"a": 6.077, "c": 4.713}, "sites": [["Sc", "2c", "1/3", "2/3", 0.25], ["Ti", "6h", 0.8391, 0.6782, 0.25]], "relaxed_in": "r²SCAN", "starting_structure": "a calculated one from the Open Quantum Materials Database"}, "values": {"unscreened_plasma_energy_of_free_electrons_eV": 3.13, "least_unscreened_plasma_energy_over_polarisations_eV": 2.93, "polarisation_of_plasmon_and_onset": "across c", "lowest_plasmon_eV": 6.49, "interband_onset_eV": null, "reflectance_percent": {"450 nm": 58, "550 nm": 58, "633 nm": 57, "650 nm": 57}, "permittivity_at_633_nm": {"ε1": 0.18, "ε2": 25}, "interband_ε2": {"0.5 eV": 49, "0.75 eV": 45, "1 eV": 34, "1.25 eV": 28, "1.5 eV": 30, "2 eV": 24, "3 eV": 15, "5 eV": 5.8}, "colour_CIELAB": {"L*": 81, "a*": 0, "b*": 0, "C*": 0}, "sunlight_absorbed_by_an_opaque_piece_percent": 41, "daylight_through_a_10_nm_film_percent": 18, "width_of_hyperbolic_range_eV": 0.0, "absorption_of_a_small_sphere_in_water_um2_per_um3": {"400 to 700 nm": 13, "700 to 1350 nm": 4.3}, "mean_interband_ε2_from_800_to_2500_nm": 36}, "ground_state": {"method": "r²SCAN", "program": "dft", "energy_above_hull_meV_per_atom": 75, "magnetic_order": "ferrimagnetic", "kind_of_order_is_decided_in_this_method": false}, "notes_on_the_results": {"notes": ["The free electrons' plasma energy is 3.13 eV (3.2 across c and 2.9 along c). The plasmon is given for light polarised across c, where the crystal conducts best. That polarisation's ε₁ first rises through zero at 0.66 eV, but with an ε₂ of 38 that is too damped to count as a plasmon. The lowest zero that is sharp, or has little loss, is the plasmon at 6.49 eV. By axis, the lowest plasmons are: 6.49 eV (a zero at 0.66 eV is too damped) across c and none under 8 eV (a zero at 0.36 eV is too damped) along c.", "Up to 8 eV, the mean ε₂ of the transitions between bands has a local peak of 4.8 at 7.0 eV. For light polarised across c, the ε₂ of the transitions between bands is already over 1 at 0.3 eV, the lowest energy that is looked at, so no onset is given. A clear window, in which it stays under 1 just above the plasmon, is looked for only where the plasmon lies under 5 eV.", "At 633 nm, by axis, ε is 3.4 + 23i across c and −6.2 + 29i along c. Depending on the polarisation, it reflects 54% across c and 63% along c, a contrast of 10 points by the unrounded values.", "The absorption of a small sphere of it in water has no strong, clear peak between 0.5 and 5 eV, but rises to 80 μm² per μm³ by 5 eV. The sphere's plasmon needs ε₁ near −3.5 and a small ε₂.", "From 1.67 eV to 2.19 eV, ε₁ is negative for one polarisation and positive for another, and that is the widest of several such stretches. But to count as hyperbolic it has to be larger in size than ε₂ in both, and no such range is 0.05 eV wide. Within that stretch it comes nearest at 2.04 eV, where ε is 4.7 + 24i across c and −7.6 + 25i along c.", "The remaining notes are on the crystal's structure and ground state.", "The magnetic order is undecided, since the lowest states are too close to rank with confidence. DFT often gives a metal weak moments that the real one lacks, so this one's may not be real."]}, "run_times": {"this_property": ["r²SCAN single point with independent-particle optics (8 atoms, 704 k-points, 135 bands, k·p interpolation between the k-points, spin-polarised): 93 s on 16 vCPUs (AMD EPYC)."]}}